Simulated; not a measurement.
{"formula": "K2NbBr6", "space_group": "P2_1/c", "property": "band gap", "method": {"name": "HSE06, without phonons or spin–orbit coupling", "program": "dft", "known_error": "In our one test on a magnet of a 4d or 5d metal HSE06's gap was about 2 eV wider than the measured one, and in 44 magnetic insulators of 3d metals it missed by 0.7 eV on average."}, "notes": ["The least direct gap is taken within one spin.", "An atomic sphere holds only a third to three quarters of a 4d or 5d ion's spin.", "Coordinates of k are in the reciprocal axes of the conventional cell.", "The remaining notes are on the crystal's structure and ground state.", "r²SCAN+rVV10 can choose the wrong magnetic order, or give one to a crystal that really has none."], "structure": {"cell": {"a": 7.34, "b": 7.575, "c": 12.518, "beta": 125.99}, "sites": [["K", "4e", 0.2669, 0.0661, 0.7497], ["Nb", "2a", 0, 0, 0], ["Br", "4e", 0.1789, 0.0021, 0.2478], ["Br", "4e", 0.2307, 0.718, 0.0338], ["Br", "4e", 0.3214, 0.1966, 0.0369]], "relaxed_in": "r²SCAN+rVV10", "starting_structure": "a calculated one from the Alexandria database"}, "values": {"band_gap_eV": 1.38, "gap_type": "indirect", "valence_top_at": "zone-boundary point k = (0.5, 0.5, −1)", "conduction_bottom_at": "Γ", "least_direct_gap_eV": 1.45, "least_direct_gap_at": "zone-boundary point k = (0.5, 0.5, −0.5)", "sizes_of_the_largest_moments_within_atomic_spheres_μB": {"Nb": 0.7}}, "ground_state": {"method": "r²SCAN+rVV10", "program": "dft", "energy_above_hull_meV_per_atom": 0, "band_gap_eV": 0.34, "magnetic_order": "ferromagnetic"}, "notes_on_the_results": {"notes": ["Both edges belong to the majority spin."]}, "run_times": {"this_property": ["HSE06 single point with band energies (18 atoms, 18 k-points, bands at 8 k-points, spin-polarised): 97 s on 32 vCPUs (Intel Xeon)."]}}